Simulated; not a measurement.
{"formula": "KPbPS4", "space_group": "Pnma", "property": "band gap under pressure", "method": {"name": "r²SCAN+rVV10, from cells of slightly less and more volume with the shape and atoms relaxed, at 0 K", "program": "dft", "known_error": "In our tests of r²SCAN on nine mostly stiff crystals without moments, the gap's dE/d ln V was on average 1.0 eV from the measured one and its dE/dP 7 meV per GPa, though a soft crystal's error per GPa can be many times that."}, "notes": ["The slopes leave out spin–orbit coupling, which can change them.", "The remaining notes are on the crystal's structure and ground state.", "The gap in r²SCAN+rVV10 is typically 20 to 30% too narrow, by our tests.", "With spin–orbit coupling a gap in r²SCAN+rVV10 is usually too narrow, so it needn't be nearer the real one than the gap without."], "values": {"gap_slope_with_pressure_meV_per_GPa": -62.9, "gap_slope_with_log_volume_eV": 1.47, "least_direct_gap_slope_with_log_volume_eV": 1.43, "hydrostatic_bulk_modulus_GPa": 23.3}, "structure": {"cell": {"a": 16.575, "b": 6.608, "c": 6.529}, "sites": [["K", "4c", 0.2113, 0.25, -0.0198], ["Pb", "4c", 0.4779, 0.25, 0.7836], ["P", "4c", 0.4024, 0.25, 0.28], ["S", "4c", 0.0235, 0.25, 0.1483], ["S", "4c", 0.3309, 0.25, 0.5333], ["S", "8d", 0.1221, 0.5026, 0.6031]], "relaxed_in": "r²SCAN+rVV10", "starting_structure": "a measured one from the Crystallography Open Database"}, "ground_state": {"method": "r²SCAN+rVV10", "program": "dft", "energy_above_hull_meV_per_atom": 0, "band_gap_eV": 2.69, "band_gap_with_spin_orbit_eV": 2.51, "magnetic_order": "none"}, "notes_on_the_results": {"notes": ["With 2% less and more volume (steps of 0.02 in ln V), and the shape and atoms relaxed, the pressure changes by +0.49 and −0.44 GPa, which is a bulk modulus of 23.3 GPa. Each 1% of volume changes a by 0.25%, b by 0.25% and c by 0.50%.", "The r²SCAN+rVV10 gap changes by −31 meV when squeezed and by +28 meV when stretched, so dE/d ln V is 1.47 eV and dE/dP is −62.9 meV per GPa.", "The least direct gap changes by −30 meV when squeezed and by +27 meV when stretched, so its dE/d ln V is 1.43 eV and its dE/dP is −61.4 meV per GPa."]}, "run_times": {"this_property": ["r²SCAN+rVV10 relaxation in a fixed cell, 8 runs (28 atoms, 60 k-points): from 24 s (3 steps) to 66 s (6 steps) on 16 vCPUs (AMD EPYC), summing to 5.0 min.", "r²SCAN+rVV10 single point with band energies, 3 runs (28 atoms, 18 k-points): from 13 s (bands at 27 k-points) to 16 s (bands at 34 k-points) on 16 vCPUs (AMD EPYC), summing to 45 s.", "Together these used 91 vCPU-minutes."]}}